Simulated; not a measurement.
{"formula": "NaSr2LaS4", "space_group": "P2/m", "property": "spin–orbit splittings at the band edges", "method": {"name": "r²SCAN with spin–orbit coupling", "program": "dft", "known_error": "In our tests on 11 semiconductors with no atom heavier than tellurium, r²SCAN's split-off energies were typically 5% under the measured ones (in Carrier and Wei, arXiv:cond-mat/0403409), while its gaps are usually too narrow, and its spin splittings have had only one test against measurement (Sakano et al., arXiv:1205.3005)."}, "notes": ["The bands, and so the gap, were made self-consistent with spin–orbit coupling, with no atom moved.", "The crystal has an inversion, which with time reversal keeps every level twofold, so no band's spins are split.", "The remaining notes are on the crystal's structure and ground state.", "The gap in r²SCAN+rVV10 is typically 20 to 30% too narrow, by our tests."], "structure": {"cell": {"a": 7.194, "b": 4.23, "c": 7.245, "beta": 108.83}, "sites": [["Na", "1a", 0, 0, 0], ["Sr", "1f", 0, 0.5, 0.5], ["Sr", "1g", 0.5, 0, 0.5], ["La", "1e", 0.5, 0.5, 0], ["S", "2m", 0.2559, 0, 0.7595], ["S", "2n", 0.2577, 0.5, 0.2464]], "relaxed_in": "r²SCAN+rVV10", "starting_structure": "a calculated one from the Alexandria database"}, "values": {"r²SCAN_gap_without_the_coupling_eV": 2.11, "r²SCAN_gap_with_the_coupling_eV": 2.09, "valence_top_at": "Γ", "conduction_bottom_at": "Γ", "valence_split_off_energy_eV": 0.08, "valence_spin_splitting_meV": 0, "valence_spin_splitting_coefficient_α_eV_Å": 0, "conduction_spin_splitting_meV": 0, "conduction_spin_splitting_coefficient_α_eV_Å": 0}, "ground_state": {"method": "r²SCAN+rVV10", "program": "dft", "energy_above_hull_meV_per_atom": 25, "magnetic_order": "none"}, "notes_on_the_results": {"notes": ["Without the coupling, the valence edge at Γ has three levels within 126 meV. With it, the second pair of levels there lies 53 meV lower than the first, and the third 161 meV lower. That fits one threefold level which the crystal field has split, with a split-off energy of 80 meV, though the levels' orbitals weren't examined.", "Without the coupling, the conduction edge isn't a threefold level that lies clear of the other bands, so it gets no split-off energy."]}, "run_times": {"this_property": ["r²SCAN single point, 2 runs (8 atoms): 7 s (48 k-points) and 10 s (200 k-points) on 4 vCPUs (Intel Xeon).", "r²SCAN single point with band energies, 2 runs (8 atoms, 48 k-points): 5 s (bands at 5 k-points) and 12 s (bands at 114 k-points) on 4 vCPUs (Intel Xeon).", "r²SCAN+SOC single point with band energies (8 atoms, 48 k-points, with a search for the band edges over many further k-points): 12 s on 16 vCPUs (Intel Xeon).", "Together these used 5.5 vCPU-minutes."]}}